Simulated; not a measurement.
{"formula": "Co(BF4)F", "space_group": "C2/c", "property": "phonon spectrum", "method": {"name": "harmonic phonons by finite displacements in r²SCAN+U", "program": "The DFT code for the forces and phonopy 4.13 for the dynamical matrices, with our own scripts for the force constants, their interpolation and the sums", "known_error": "In our tests of r²SCAN on magnetic insulators, mostly with a U, the highest optical frequency at Γ, without any longitudinal shift, was typically 1% from the measured one and at worst 35% (17 crystals), and the entropy, which lacks the spins' part, up to 22% too low (4). Those tests had phonopy's usual interpolation, and not this one, which hasn't been tested against measurement. It's least sure for the softest sound waves, which it can make too stiff or too soft, and so for the displacements, above all in layers, chains or molecules."}, "notes": ["The force constants are from frozen waves at 6 distinct wavevectors, on a superlattice that is at least 10 Å across. One further wave was calculated apart, and the interpolation doesn't use it.", "The LO–TO splitting is from Born charges and ε∞ found by perturbation theory with PBEsol+U, on the crystal as relaxed in PBEsol+U, with a U of 3.32 eV on Co, so the longitudinal modes and the highest frequency are less sure than the rest.", "The optical frequencies at Γ are without the shift of the longitudinal modes.", "The sums over the modes are given whether or not the crystal survives to each temperature, and leave out anharmonicity, thermal expansion and the spins' part.", "An instability between the calculated wavevectors could be missed, as could a weak one to a uniform strain.", "The Debye temperature is that of a Debye spectrum with the same mean frequency, and can lie far from the usual one, which rests on the sound waves.", "Wavevectors q are in the reciprocal axes of the conventional cell. After ≡ comes the shortest equivalent one.", "The remaining notes are on the crystal's structure and ground state.", "In our tests on five chlorides and bromides, the gap in r²SCAN with a U was up to 1.5 eV too narrow. We have tested no fluoride, whose gap may be several eV too narrow.", "r²SCAN+U can choose the wrong magnetic order, or give one to a crystal that really has none."], "structure": {"cell": {"a": 6.788, "b": 8.25, "c": 7.151, "beta": 116.93}, "sites": [["Co", "4a", 0, 0, 0], ["B", "4e", 0, 0.3279, 0.25], ["F", "4e", 0, 0.9159, 0.25], ["F", "8f", 0.0903, 0.2302, 0.1478], ["F", "8f", 0.1658, 0.4259, 0.3982]], "relaxed_in": "r²SCAN+U (U = 2.3 eV on Co)", "starting_structure": "a guess, made by putting other elements into another crystal's structure, and relaxing or resizing it with learned potentials"}, "values": {"has_imaginary_modes": false, "highest_frequency_cm-1": 1145, "optical_frequencies_at_gamma_cm-1": [32, 65, 82, 84, 109, 128, 138, 150, 167, 170, 176, 180, 181, 201, 206, 231, 240, 255, 343, 348, 379, 387, 418, 497, 520, 523, 524, 524, 539, 556, 560, 786, 789, 1018, 1022, 1022, 1039, 1044, 1093], "highest_longitudinal_frequency_at_gamma_cm-1": 1145, "frequencies_at_zone_boundary_cm-1": {"q = (1/2, 1/2, 1/2)": [35, 52, 58, 85, 86, 95, 98, 116, 121, 134, 148, 154, 162, 163, 181, 186, 205, 212, 231, 243, 327, 330, 345, 346, 382, 395, 516, 523, 523, 527, 532, 537, 559, 576, 785, 788, 1019, 1026, 1032, 1041, 1078, 1132], "q = (1/2, 1/2, 0)": [41, 46, 67, 70, 85, 90, 100, 114, 116, 129, 135, 151, 167, 175, 186, 192, 194, 208, 234, 259, 266, 344, 346, 385, 390, 412, 502, 519, 526, 527, 528, 542, 555, 556, 786, 788, 1018, 1040, 1044, 1046, 1058, 1142], "q = (0, 0, 1/2)": [48, 48, 65, 65, 73, 73, 86, 86, 140, 140, 156, 156, 160, 160, 183, 183, 218, 218, 232, 232, 324, 324, 346, 346, 389, 389, 521, 521, 525, 525, 533, 533, 574, 574, 788, 788, 1018, 1018, 1042, 1042, 1109, 1109], "q = (1, 0, 0) ≡ (0, 1, 0)": [48, 63, 72, 86, 91, 95, 105, 124, 128, 131, 137, 150, 155, 163, 183, 186, 190, 216, 223, 261, 264, 344, 346, 384, 398, 419, 498, 524, 527, 527, 527, 537, 548, 558, 783, 787, 1020, 1033, 1042, 1060, 1068, 1127], "q = (1, 0, 1/2) ≡ (0, 1, 1/2)": [67, 67, 76, 76, 98, 98, 114, 114, 124, 124, 154, 154, 158, 158, 173, 173, 212, 212, 235, 235, 333, 333, 344, 344, 389, 389, 521, 521, 522, 522, 538, 538, 559, 559, 785, 785, 1026, 1026, 1054, 1054, 1093, 1093]}, "dispersion_cm-1": {"(ζ, 0, 0)": {"ζ = 0": [0, 0, 0, 32, 65, 82, 84, 109, 129, 138, 150, 170, 175, 178, 180, 181, 206, 215, 231, 255, 283, 343, 348, 379, 387, 418, 497, 520, 523, 523, 524, 541, 556, 560, 786, 789, 1018, 1022, 1033, 1044, 1093, 1136], "ζ = 1/2*": [45, 55, 71, 75, 82, 85, 89, 98, 124, 128, 145, 149, 169, 169, 187, 195, 210, 216, 235, 246, 260, 345, 345, 387, 390, 412, 503, 520, 521, 526, 531, 539, 555, 556, 786, 787, 1020, 1036, 1048, 1058, 1067, 1124], "ζ = 1": [48, 63, 72, 86, 91, 95, 105, 124, 128, 131, 137, 150, 155, 163, 183, 186, 190, 216, 223, 261, 264, 344, 346, 384, 398, 419, 498, 524, 527, 527, 527, 537, 548, 558, 783, 787, 1020, 1033, 1042, 1060, 1068, 1127]}, "(0, ζ, 0)": {"ζ = 0": [0, 0, 0, 32, 65, 82, 84, 109, 128, 137, 150, 167, 170, 175, 180, 181, 201, 207, 240, 255, 274, 343, 349, 379, 403, 420, 497, 520, 523, 523, 524, 539, 556, 560, 787, 789, 1018, 1022, 1022, 1039, 1093, 1145], "ζ = 1/2*": [31, 41, 51, 62, 80, 90, 93, 112, 125, 131, 151, 157, 171, 171, 176, 187, 197, 214, 230, 255, 270, 345, 347, 382, 400, 419, 497, 522, 522, 526, 526, 540, 550, 559, 784, 789, 1015, 1029, 1040, 1053, 1071, 1137], "ζ = 1": [48, 63, 72, 86, 91, 95, 105, 124, 128, 131, 137, 150, 155, 163, 183, 186, 190, 216, 223, 261, 264, 344, 346, 384, 398, 419, 498, 524, 527, 527, 527, 537, 548, 558, 783, 787, 1020, 1033, 1042, 1060, 1068, 1127]}, "(0, 0, ζ)": {"ζ = 0": [0, 0, 0, 32, 65, 82, 84, 109, 128, 144, 150, 170, 175, 176, 180, 181, 206, 220, 231, 240, 255, 343, 348, 379, 387, 418, 497, 520, 523, 523, 524, 539, 560, 599, 786, 789, 1018, 1022, 1037, 1044, 1093, 1117], "ζ = 1/4*": [21, 35, 45, 52, 76, 80, 83, 94, 132, 146, 150, 158, 165, 173, 184, 184, 208, 221, 231, 237, 276, 344, 348, 372, 382, 401, 514, 521, 522, 524, 525, 538, 562, 591, 787, 788, 1017, 1020, 1040, 1044, 1098, 1115], "ζ = 1/2": [48, 48, 65, 65, 73, 73, 86, 86, 140, 140, 156, 156, 160, 160, 183, 183, 218, 218, 232, 232, 324, 324, 346, 346, 389, 389, 521, 521, 525, 525, 533, 533, 574, 574, 788, 788, 1018, 1018, 1042, 1042, 1109, 1109]}}, "density_of_states": {"bin_width_cm-1": 100, "percent_of_modes": [17, 23, 10, 12, 1, 19, 0, 5, 0, 0, 12, 2]}, "mean_frequency_cm-1": 407, "mean_frequency_by_element_cm-1": {"Co": 207, "B": 902, "F": 347}, "debye_temperature_of_the_mean_frequency_K": 780, "widest_gap_cm-1": 224, "branch_groups": [{"branches": 26, "range_cm-1": [0, 420], "kinetic_energy_percent": {"F": 76, "Co": 22}}, {"branches": 8, "range_cm-1": [497, 610], "kinetic_energy_percent": {"F": 89}}, {"branches": 2, "range_cm-1": [783, 789], "kinetic_energy_percent": {"F": 100}}, {"branches": 6, "range_cm-1": [1013, 1145], "kinetic_energy_percent": {"B": 80, "F": 20}}], "zero_point_energy_meV_per_atom": 75.6, "vibrational_free_energy_meV_per_atom": {"50 K": 75, "100 K": 73, "200 K": 61, "298 K": 41, "600 K": -52, "1000 K": -228}, "vibrational_entropy_J_per_K_mol_atoms": {"50 K": 2.5, "100 K": 7.3, "200 K": 15.5, "298 K": 22.1, "600 K": 36.3, "1000 K": 48.1}, "isochoric_heat_capacity_J_per_K_mol_atoms": {"50 K": 4.5, "100 K": 9.2, "200 K": 14.7, "298 K": 18.0, "600 K": 22.3, "1000 K": 23.9}, "isochoric_specific_heat_at_298_K_J_per_g_K": 0.763, "mean_on_site_force_constant_N_per_m": {"Co": 212, "B": 585, "F": 208}, "rms_displacement_along_one_axis_at_298_K_Å": {"Co": 0.117, "B": 0.122, "F": 0.159}, "rms_displacement_along_one_axis_at_0_K_Å": {"Co": 0.047, "B": 0.058, "F": 0.071}, "rms_displacement_by_axis_at_298_K_Å": {"Co": {"a": 0.119, "b": 0.125, "c": 0.095}, "B": {"a": 0.116, "b": 0.123, "c": 0.132}, "F": {"a": 0.144, "b": 0.165, "c": 0.157}}}, "ground_state": {"method": "r²SCAN+U", "program": "dft", "energy_above_hull_meV_per_atom": 0, "magnetic_order": "antiferromagnetic"}, "notes_on_the_results": {"notes": ["For the interpolation, each force constant, apart from the dipoles' part, which is summed by Ewald's method, is shared among its pair's periodic images, with weights that fall as the seventh power of their distance, and the shares are then adjusted to meet Born and Huang's conditions of rotational invariance and zero stress. That leaves the modes at the superlattice's own wavevectors as they were calculated.", "Calculated apart, the lowest mode is 25 cm⁻¹ at q = (0, 2/5, 0), where the interpolation gives 23.", "The zone's boundary is listed only where a wave doubles the cell. The softest mode there has 86% of its kinetic energy on F and 12% on Co. F moves furthest.", "The forces are those of its calculated antiferromagnetic order at 0 K.", "The dispersion's lines are in the reciprocal axes of the conventional cell, and run from Γ up to the wave that doubles the primitive cell. A point with * is interpolated, which is least sure for the lowest branches, and can make a real mode imaginary, or an imaginary one real. At ζ = 0 the longitudinal modes have their shift for that direction."]}, "run_times": {"this_property": ["r²SCAN+U single point, 120 runs (spin-polarised): from 19 s (28 atoms, 32 k-points) to 7.3 min (140 atoms, 12 k-points) on 16 vCPUs, summing to 2.2 h.", "PBEsol+U single point, 2 runs (28 atoms, 32 k-points, spin-polarised): 19 to 23 s each on 4 vCPUs (AMD EPYC).", "PBEsol+U single point (28 atoms, 120 k-points, spin-polarised): 19 s on 16 vCPUs (AMD EPYC).", "PBEsol+U search for the lowest filling of the orbitals (28 atoms, 8 k-points, spin-polarised, light settings): 1.9 min on 4 vCPUs (AMD EPYC).", "PBEsol+U relaxation (28 atoms, 32 k-points, spin-polarised, 7 steps): 44 s on 16 vCPUs (AMD EPYC).", "PBEsol+U single point with band energies, 2 runs (28 atoms, 120 k-points, spin-polarised): 26 s (bands at 39 k-points) and 31 s (bands at 75 k-points) on 16 vCPUs (AMD EPYC).", "PBEsol+U DFPT permittivity and Born charges with their ground state (28 atoms, 32 k-points, further k-points of its own for the field's response, spin-polarised): 3.0 min on 16 vCPUs (AMD EPYC).", "phonopy, phonon spectrum and thermal properties from given force constants (14 atoms): 5 s on 4 vCPUs (AMD EPYC).", "phonopy, phonon spectrum and thermal properties from given force constants (14 atoms): 35 s on 1 vCPU (Intel Xeon).", "phonopy, phonon density of states from given force constants (14 atoms): 13 s on 1 vCPU (Intel Xeon).", "phonopy, phonon dispersion from given force constants (14 atoms): 1 s on 1 vCPU (Intel Xeon).", "Together these used 37 vCPU-hours."]}}